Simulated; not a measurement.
{"formula": "PdBr3", "space_group": "C2/c", "property": "band gap", "method": {"name": "HSE06, without phonons or spin–orbit coupling, but for the values that name the coupling", "program": "dft", "known_error": "In our tests on nine compounds of Pd, Pt or Ir without moments, none an oxide, fluoride or chloride, HSE06 missed the measured gap by 0.3 eV on average, either way."}, "notes": ["HSE06's band edges were sought on its k-mesh, at points where the ground state's bands lie at or near their edges, and where its own levels pointed to a narrower gap. So a place that symmetry doesn't fix is usually taken from those bands, and is only rough.", "Coordinates of k are in the reciprocal axes of the conventional cell."], "values": {"band_gap_eV": 1.03, "gap_type": "indirect", "valence_top_at": "near k = (0.13, 0, 0.33)", "conduction_bottom_at": "zone-boundary point k = (0, 1, 0)", "least_direct_gap_eV": 1.18, "least_direct_gap_at": "zone-boundary point k = (0, 1, 0)", "band_gap_with_spin_orbit_eV": 1.02}, "structure": {"cell": {"a": 6.276, "b": 11.047, "c": 12.227, "beta": 100.75}, "sites": [["Pd", "4c", 0.25, 0.25, 0], ["Pd", "4e", 0, 0.5885, 0.25], ["Br", "8f", 0.1111, 0.2484, 0.6203], ["Br", "8f", 0.1312, 0.4287, 0.1367], ["Br", "8f", 0.1417, 0.0929, 0.1227]], "relaxed_in": "r²SCAN+rVV10", "starting_structure": "a guess, made by putting other elements into another crystal's structure, and relaxing or resizing it with learned potentials"}, "ground_state": {"method": "r²SCAN+rVV10", "program": "dft", "energy_above_hull_meV_per_atom": 0, "band_gap_eV": 0.49, "magnetic_order": "none"}, "notes_on_the_results": {"notes": ["The gap with spin–orbit coupling is HSE06's, less the 0.01 eV that the coupling takes from the gap in r²SCAN on this structure."]}, "run_times": {"this_property": ["HSE06 single point with band energies (16 atoms, 45 k-points, bands at 10 k-points): 33 s on 32 vCPUs (Intel Xeon).", "r²SCAN single point (16 atoms, 24 k-points): 13 s on 4 vCPUs (Intel Xeon).", "r²SCAN single point (16 atoms, 108 k-points): 19 s on 16 vCPUs (Intel Xeon).", "r²SCAN single point with band energies, 2 runs (16 atoms, 60 k-points): 12 s (bands at 39 k-points) and 31 s (bands at 119 k-points) on 16 vCPUs (Intel Xeon).", "r²SCAN+SOC single point with band energies (16 atoms, 40 k-points, with a search for the band edges over many further k-points): 29 s on 16 vCPUs (Intel Xeon).", "Together these used 43 vCPU-minutes.", "Of these, the runs added for a study of the band edges with spin–orbit coupling (methods run: r²SCAN, r²SCAN+SOC) used 25 vCPU-minutes.", "A calculation may also rest on runs that weren't added for it."]}}